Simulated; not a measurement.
{"material": "amorphous Ti₀.₉Hf₀.₁O₂ on monolayer MoS₂", "family": "amorphous insulators on monolayer channels", "design": {"channel": "MoS2", "host": "Ti", "guest": "Hf", "share": 0.1, "nitrogen": 0}, "what": "band alignment of amorphous Ti₀.₉Hf₀.₁O₂ and monolayer MoS₂, as the mean of 15 stacks", "method": "A stack is periodic, with one perfect trigonal prismatic sheet of 12 formula units between the two faces of a film of the insulator. The film was melted and quenched alone by the learned potential PET-MAD, with every mass set to 25 u, and four hydrogens on each face, which extra anions balance (two H₂O in an oxide). Restraints kept it within 21 Å, the anions apart, and each hydrogen on an anion near its face. That potential, with D3's dispersion, laid the sheet on the film and set the stack's height. Then r²SCAN+rVV10 relaxed its atoms for up to about eight steps at Γ, and r²SCAN at one other k-point lined up the sheet and the film's middle by the potentials at their atoms. The insulator's edges are medians over 6 cells of the glass alone, which PET-MAD quenched and r²SCAN relaxed. They are from PBE0 with 1/ε∞ of exact exchange, in one snapshot of PET-MAD's zero-point and 300 K vibrations. The sheet is cut from the 2H crystal, as r²SCAN+rVV10 relaxes that. Its edges are the free sheet's in HSE06, each moved as spin–orbit coupling moves r²SCAN's. The code is our DFT code, but for the crystal, the spin–orbit shifts and the glass's ε∞, which are VASP's. VASP is version 6.6.1, in our patched build r9 for the channel, and our patched build r10 for the permittivity. Stacks and cells of the glass are tested by their structures, with limits of our own, and those that fail are left out of the means. A stack fails if its film flew apart in the melt, if its film is polarised, if it holds a molecule of N₂, or if it partly crystallised. A cell of the glass fails for either of the last two reasons, and also counts as partly crystallised if neighbouring cations' bond-order vectors q₆ overlap by over 0.5 on average. One with a bond between two anions is also run in r²SCAN on 2×2×2 k-points, and fails unless it has a gap of at least 0.5 eV there. Any that fail several tests are counted under only one. The method's own check against measurements was made without these tests. A film counts as polarised if its ions' formal charges, such as −2 for O, add up to a dipole of over 15 e Å, or if its potential varies by over 1 eV with depth. That potential is r²SCAN's at the atoms, less the bulk glass's, averaged over each of six layers 3 Å deep, and without the part that the two surfaces share in the median of this design's films. In 4 of the 6 cells of the glass that count, the conduction edge passes over a different number of empty levels in the snapshot than at rest, so its shift with the vibrations is partly a change of level. PET-MAD gives forces in two ways, as the gradient of its energy and by a quicker direct prediction, which needn't agree with it. The glass alone was quenched with the gradient. The stacks, and the glasses in the method's own check against measurements, were quenched with the direct forces. The optical permittivity is from r²SCAN in VASP.", "check_against_measurements": {"summary": "This method failed its check, against 20 barriers for holes by photoemission on MoS₂ and WS₂ of one or more layers. A change of insulator was 1.31 eV off (root mean square), where 0.5 was allowed and predicting no change gives 1.28. The values were 1.0 eV off, and the worst, one each of TiO₂ and ZnO, 2.5 eV. Three changes of channel on silica were 0.95 eV off, against 0.57. Six conduction edges by internal photoemission were from 0.4 eV too low to 1.4 eV too high. These figures are from before hydrogen was tethered to the anions in the melt. The channel's gap, which the barrier for electrons subtracts, is unchecked, as are the density, the permittivity and the bonds.", "properties": {}}, "caveats": ["A stack has a gap if r²SCAN gives it over 0.3 eV at its one k-point. The others are averaged in, and the mean is unsound if they are the majority.", "By our own rule, a cell is partly crystallised if its cations' strongest Bragg peak is over half a perfect crystal's. Glassy ones have 0.15 to 0.4 of it, and some lie between.", "The hybrid's gaps of these glasses can miss those of real films by about 2 eV either way. Silica's is 9.9 eV against a measured 8.9 (Afanas'ev and Stesmans, 2000).", "The quick quench leaves defects in some films, such as molecules of water, or silicon with under four anions."], "caution": "Some of these results are doubtful; see the notes after them.", "against_photoemission": "This very pair wasn't compared. In the check's TiO₂ on monolayer MoS₂, the barrier for holes is within 0.1 eV of one group's measured value. In the check's TiO₂ on multilayer MoS₂, the barrier for holes is 2.49 eV above one group's measured value. Those two groups' measurements conflict by about 2.5 eV, once the calculated change with thickness is allowed for. This design may miss by another amount.", "percent_of_stacks_with_a_gap": 100.0, "channel_gap_ev": 2.088, "values": {"electron_barrier_ev": 0.579, "hole_barrier_ev": 2.075, "insulator_gap_ev": 4.742, "density_g_cm3": 3.774, "optical_permittivity": 4.511}, "standard_errors_of_sampling": {"electron_barrier_ev": 0.097, "hole_barrier_ev": 0.124, "insulator_gap_ev": 0.14, "density_g_cm3": 0.066, "optical_permittivity": 0.093}, "standard_deviation_between_stacks_ev": 0.313, "with_the_glass_edges_from": {"r2scan": {"electron_barrier_ev": -0.144, "hole_barrier_ev": 1.424}, "hse06": {"electron_barrier_ev": 0.401, "hole_barrier_ev": 2.068}, "dielectric_dependent_pbe0_at_rest": {"electron_barrier_ev": 0.653, "hole_barrier_ev": 2.281}}, "tests_of_the_structures": {"stacks": {"calculated": 16, "passed": 15, "partly_crystallised": 1}, "cells_of_the_glass": {"calculated": 6, "passed": 6}}, "estimate_for_four_sheets": {"how": "No such stack was calculated. Four free sheets' edges are placed by the potentials at their outermost sheet's atoms, in the monolayer's line-up. They are from a 6×6 k-mesh, which can widen the gap by about 0.1 eV.", "electron_barrier_ev": 0.587, "hole_barrier_ev": 2.615, "channel_gap_ev": 1.541}, "definitions": "The barrier for holes is the channel's valence edge less the insulator's, and that for electrons is the insulator's conduction edge less the channel's. By our own rule, the glass's valence edge passes over one filled level for every 20 anions, which in oxides usually puts it 0.2 to 0.7 eV under the highest, and with nitrogen can put it further. Its conduction edge passes over up to as many empty levels that are spread over fewer than ten atoms.", "notes_on_the_results": {"caveats": ["The barriers rest on the dipoles of the film's faces, which the potential and the assumed amount of hydrogen set, and the standard errors leave that out. The potential feels no long-range field, and nothing keeps a film unpolarised. So a stack's barriers are for the film's middle, between faces whose own can differ by up to 1 eV in the stacks that count. An insulator that is grown on a sheet may meet it quite differently, and its screening of the sheet's gap isn't included."]}, "run_times": ["r²SCAN and HSE06 on the channel in our DFT code, 2 runs (3 to 12 atoms): 8 to 30 s each on 16 vCPUs (AMD EPYC, Intel Xeon).", "melt and quench of the film with PET-MAD, 16 runs (126 atoms): 794 to 2,657 s each on 4 vCPUs (AMD EPYC, Intel Xeon).", "relaxation of the sheet on the film with PET-MAD and D3, 16 runs (162 atoms): 258 to 628 s each on 4 vCPUs (AMD EPYC, Intel Xeon).", "r²SCAN+rVV10 relaxation of the stack in our DFT code, 16 runs (162 atoms): 73 to 143 s each on 16 vCPUs (AMD EPYC, Intel Xeon).", "melt, quench and vibrations of the glass with PET-MAD, on its energy's gradient, 6 runs (102 atoms): 3,449 to 3,551 s each on 4 vCPUs (AMD EPYC).", "r²SCAN relaxation of the glass in our DFT code, 6 runs (102 atoms): 128 to 396 s each on 16 vCPUs (AMD EPYC, Intel Xeon).", "levels of the glass in our DFT code, once with HSE06 and twice with dielectric-dependent PBE0, 6 runs (102 atoms): 291 to 776 s each on 16 vCPUs (AMD EPYC, Intel Xeon)."]}